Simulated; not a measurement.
{"material": "amorphous Co₄₉Fe₄₀Hf₁₁", "nominal_atomic_percent": {"Co": 49.0, "Fe": 40.0, "Hf": 11.0}, "how_its_cells_were_made": "The learned potential PET-OMat-S 1.0 cooled 4 melts of about 100 atoms (starting temperature 1700 to 2100 K) at 13 to 49 K/ps, with its pressure corrected to DFT's, to 45% of their starting temperature, and then to 300 K in a few ps. VASP, in r²SCAN at one k-point, with collinear spin from a ferromagnetic start, then relaxed each glass's atoms and volume at 0 K. So fast a quench leaves more disorder than a real glass has, and the composition may really crystallise or unmix.", "cell": "Number 1 of 4. One cell's values scatter about the glass's.", "atoms_in_the_cell": {"Co": 48, "Fe": 39, "Hf": 11}, "structure": {"method": "A learned potential's quench, relaxed in r²SCAN by VASP.", "cubic_cell_side_angstrom": 10.684, "positions_angstrom": {"Co": [[0.6, 5.66, 8.37], [10.12, 9.46, 2.2], [4.87, 4.38, 10.39], [6.98, 4.59, 6.1], [9.34, 6.83, 8.9], [10.18, 10.07, 8.78], [0.48, 5.61, 3.17], [1.68, 10.4, 8.02], [5.35, 0.09, 2.58], [0.92, 3.05, 5.25], [7.75, 0.63, 8.94], [1.76, 1.72, 3.45], [4.61, 6.26, 3.11], [1.96, 7.18, 10.03], [6.92, 5.71, 9.35], [1.65, 0.62, 5.64], [0.97, 3.46, 9.3], [3.77, 2.92, 8.99], [8.14, 0.25, 2.26], [7.34, 2.68, 4.85], [5.68, 6.11, 0.96], [4.37, 8.42, 4.42], [9.64, 7.16, 2.31], [9.76, 7.59, 6.63], [10.64, 3.62, 7.21], [6.49, 1.21, 6.9], [0.79, 8.17, 8.26], [2.8, 5.65, 1.5], [0.22, 3.33, 2.78], [10.67, 9.64, 6.03], [3.15, 0.81, 9.7], [3.19, 2.39, 5.29], [7.33, 0.39, 4.39], [3.53, 0.04, 4.23], [10.53, 1.15, 7.18], [8.32, 6.46, 0.33], [7.3, 6.67, 2.51], [4.82, 4.17, 2.06], [6.32, 2.3, 2.67], [7.6, 1.93, 0.34], [6.74, 10.37, 0.27], [4.8, 2.85, 6.93], [2.93, 0.61, 1.68], [1.24, 7.65, 1.76], [9.04, 4.9, 2.31], [10.13, 8.15, 0.0], [8.73, 6.19, 4.71], [0.16, 7.95, 4.2]], "Fe": [[7.25, 4.2, 0.82], [2.68, 6.63, 7.71], [2.76, 5.02, 9.59], [1.32, 9.94, 3.46], [8.07, 8.69, 1.27], [3.35, 9.11, 2.46], [4.89, 4.08, 4.77], [4.65, 7.87, 6.87], [9.36, 3.93, 4.76], [5.98, 9.46, 8.3], [9.34, 0.06, 0.16], [2.68, 4.24, 6.88], [4.67, 6.72, 9.23], [2.6, 4.38, 3.76], [8.98, 5.23, 7.03], [3.82, 7.63, 0.69], [3.61, 6.12, 5.46], [8.61, 2.59, 2.59], [6.98, 4.58, 3.46], [3.99, 2.23, 3.01], [8.56, 2.49, 6.82], [0.85, 1.24, 9.9], [5.45, 0.92, 9.21], [10.03, 2.92, 0.56], [5.07, 2.03, 0.63], [3.38, 8.87, 8.86], [6.0, 9.54, 5.6], [2.01, 2.05, 7.57], [8.22, 8.87, 9.37], [6.1, 6.62, 4.87], [0.23, 1.02, 1.8], [9.46, 2.09, 9.1], [5.75, 8.46, 2.32], [2.39, 7.02, 3.61], [5.02, 5.26, 7.29], [5.34, 1.42, 4.86], [6.22, 8.04, 10.42], [4.48, 9.97, 0.33], [9.16, 4.46, 9.33]], "Hf": [[1.53, 9.65, 0.24], [8.36, 10.17, 6.81], [7.14, 7.24, 7.27], [0.26, 5.49, 0.44], [2.26, 8.6, 5.94], [0.76, 5.8, 5.7], [4.03, 0.23, 6.96], [8.23, 8.69, 4.13], [9.92, 1.01, 4.45], [6.74, 3.29, 8.74], [2.35, 3.05, 0.92]]}}, "density": {"method": "The volume that VASP's r²SCAN gave after the learned potential's quench.", "known_error": "Against 31 measured amorphous metals it was 3% high on average, and its root-mean-square error in a change was 9%.", "g_per_cm3": 9.49}}